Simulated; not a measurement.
{"formula": "MnCo", "space_group": "Imma", "property": "magnetocrystalline anisotropy and orbital moments", "method": {"name": "r²SCAN with spin–orbit coupling, in the projected form, by second variation, summed by tetrahedra", "program": "dft", "known_error": "On 20 ferromagnetic metals in our tests, given their measured structures and orders, it had the measured easy direction for 16 and the anisotropy constant within a factor of two for 10, but another order can reverse its sign. r²SCAN has no unique form for spins that can tilt. On 60 random magnets with small cells, in the DFT code but with smearing, older PAW data and coarser k-meshes, the spin–orbit part in its multicollinear form, which we trust less, differed from the projected form's by a median of 21%, and had the other sign for 6. In the projected form, second variation came within 10% of self-consistent runs for 56 of the 58 of those that had both."}, "notes": ["These values belong to the calculated collinear order, which may well not be the real one, and another order would have others.", "The anisotropy field is 2K/M, the magnetic hardness is √(K/μ₀M²), and the bound on the energy product is for a coercivity as large as that field.", "The anisotropy is for 0 K, and includes the dipolar energy. We haven't tested the orbital moments against measurements.", "The remaining notes are on the crystal's structure and ground state.", "r²SCAN puts the magnetic metals Cr, Fe and Co too low in energy beside many of their compounds, so one that has been made can seem unstable, most of all where that element is among its competing phases.", "r²SCAN can give a metal moments that are too large, or that the real one lacks, and can choose the wrong order.", "r²SCAN's large moments on Mn made several metals' volumes over 5% too large in our tests."], "caution": "The crystal's structure or ground state is in some doubt; see the notes after the results.", "structure": {"cell": {"a": 2.883, "b": 4.098, "c": 8.394}, "sites": [["Mn", "4e", 0, 0.25, 0.1117], ["Co", "4e", 0, 0.25, 0.6374]], "relaxed_in": "r²SCAN", "starting_structure": "a calculated one from the Alexandria database"}, "values": {"anisotropy_constant_MJ_per_m3": 0.44, "anisotropy_energy_meV_per_magnetic_atom": 0.034, "easy_axis": "c", "hard_axis": "b", "direction_is_clear_of_the_k_point_error": true, "anisotropy_field_T": 0.45, "magnetic_hardness_parameter": 0.3, "bound_on_the_energy_product_kJ_per_m3": 726, "spin_magnetisation_T": 2.48, "orbital_moments_μB": {"spins along c": {"Mn": 0.014, "Co": 0.057}, "spins along a": {"Mn": 0.01, "Co": 0.062}}}, "ground_state": {"method": "r²SCAN", "program": "dft", "energy_above_hull_meV_per_atom": 90, "magnetic_order": "ferromagnetic"}, "notes_on_the_results": {"notes": ["Spin–orbit coupling is added to the collinear state by second variation. In r²SCAN the spin moments within atomic spheres are Mn 3.52, Co 1.85 μB. The magnetic atoms are taken to be those of Mn and Co.", "The easiest direction is c. Spins along a cost 0.0343 meV per magnetic atom more, and along b, the hardest, 0.0840. The barrier between the first two is K = 0.44 MJ/m³, to within about 0.01 from the k-points and how they are summed.", "In meV per magnetic atom, the energy along a less that along c is made of +0.0351 from spin–orbit coupling in second variation with smearing, −0.0007 from removing the smearing and −0.0001 from the dipolar fields between the atoms (without a sample's shape). Half the change in each element's spin–orbit energy is Mn +0.0301, Co +0.0050. That splits what two elements cause together equally between them, and would add up to the first part if second order were exact.", "Orbital moments are means over a site's atoms, projected on orthogonalised (Löwdin) atomic orbitals, in second variation, and positive where parallel to the atom's spin.", "The dipolar part is summed over the spin density of the run without spin–orbit coupling. It leaves out each atom's field on itself, taking an atom to be all the points that lie nearest to it. With touching spheres as the atoms, it would be +0.0002 meV per magnetic atom, in place of −0.0001.", "In its projected form, r²SCAN sees the spin density only along the direction that is being tested, so a tilt of the spins away from that direction has no exchange field.", "The finest k-mesh has 7,776 points. The directions' energies are summed on it by tetrahedra, which have no smearing but converge more slowly with the k-mesh. The density, the spin and orbital moments and the elements' shares have a Gaussian smearing of 0.1 eV. The PAW data and the cutoff, of 561 eV, are the defaults of the DFT code.", "The remaining notes are on the crystal's structure and ground state.", "The crystal's relaxation began in space group C2/m with 4 atoms in the primitive cell, and ended within 0.03 Å of the higher symmetry of space group Imma.", "Another structure of this formula, one from the Materials Project in space group Pm-3m, lies 20 meV per atom below the crystal."]}, "run_times": {"this_property": ["r²SCAN single point (4 atoms, 972 k-points, spin-polarised): 12 s on 4 vCPUs (Intel Xeon).", "NumPy and SciPy, dipolar sum over the spin density: 1 s on 4 vCPUs (Intel Xeon).", "r²SCAN single point with force-theorem magnetic anisotropy, continued from the converged state (4 atoms, 972 k-points, 7,776-point k-mesh for the non-self-consistent bands, spin-polarised): 1.8 min on 4 vCPUs (Intel Xeon).", "Together these used 7.9 vCPU-minutes."]}}